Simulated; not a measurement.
{"formula": "WSe2", "space_group": "P6_3/mmc", "property": "relaxed structure and ground state", "method": {"name": "MS2", "program": "VASP 6.6.1", "in_general": "The crystal is relaxed with density functional theory in VASP, a plane-wave PAW code, using MS2, a meta-GGA functional, with spin. DFT starts from a learned potential's guess (PET-MAD or PET-OMat) where that lies near the starting structure, and from the starting structure too where the guess goes far. A few collinear magnetic orders are tried wherever a moment survives, and the relaxation keeps the starting symmetry unless such an order lowers it. All this is at 0 K, for perfectly ordered crystals, without zero-point energy, spin–orbit coupling, a Hubbard U or long-range dispersion forces. VASP gives the energies, forces and stresses, and our own optimiser moves the atoms and the cell, with the stress corrected for the finite cutoff. In our tests, runs on one structure settled in states up to 0.17 eV per atom apart, and volumes were up to 8% too small."}, "structure": {"cell": {"a": 3.279, "c": 13.979}, "sites": [["W", "2c", "1/3", "2/3", 0.25], ["Se", "4f", "1/3", "2/3", 0.6308]], "relaxed_in": "MS2", "starting_structure": "a measured one from the Crystallography Open Database", "before_relaxation": {"space_group": "P6_3/mmc", "cell": {"a": 3.282, "c": 12.96}, "sites": [["W", "2c", "1/3", "2/3", 0.25], ["Se", "4f", "1/3", "2/3", 0.6211]]}}, "values": {"volume_Å3_per_atom": 21.7, "density_g_per_cm3": 8.72, "formation_energy_eV_per_atom": -0.567, "band_gap_eV": 1.42, "least_direct_gap_eV": 1.63, "magnetic_order": "none"}, "measured": ["Measured at an unlisted temperature: a = 3.282 Å and c = 12.960 Å (Schutte et al., Journal of Solid State Chemistry, 1987; COD 9012193). The relaxed volume is 7.7% larger. In the measured cell, the relaxed fractional coordinates put every atom within 0.13 Å of its measured place."], "notes_on_the_results": {"notes": ["Relaxed WSe₂: space group P6_3/mmc, 6 atoms in the primitive cell, 21.70 Å³ per atom, 8.72 g/cm³", "Neighbours: W has 6 Se at 2.52 Å and 6 W at 3.28 Å [WSe₆ trigonal prism]. Se has 3 W at 2.52 Å.", "The strongest bonds, judged by their lengths, form layers, and the shortest contact between those is Se–Se at 4.12 Å.", "Formation energy: −0.567 eV per atom, from bcc W (space group Im-3m) and trigonal Se (space group P3_121).", "Magnetism: no moments survive from a start with parallel spins.", "Band gap (MS2): 1.42 eV, indirect, from K to a point near k = (0.18, 0.18, 0). The least direct gap is 1.63 eV, at K. Here k is in the reciprocal axes of the conventional cell."]}, "run_times": {"this_calculation": ["VASP, MS2 single point (6 atoms, 72 k-points, spin-polarised, light settings): 58 s on 4 vCPUs (Intel Xeon).", "The learned potential PET-OMat, finite-difference Hessian to precondition DFT's relaxation, 2 runs (6 atoms): 8 to 9 s each on 4 vCPUs (AMD EPYC).", "VASP, MS2 relaxation, 2 runs (6 atoms): 2.5 min (72 k-points, 4 steps) and 2.8 min (243 k-points, 3 steps) on 4 vCPUs (AMD EPYC).", "VASP, MS2 single point with band energies (6 atoms, 98 k-points, bands at 90 k-points): 4.1 min on 4 vCPUs (AMD EPYC).", "Together these used 42 vCPU-minutes."]}}